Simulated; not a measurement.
{"series": "interstitial C in a stack of amorphous HfO₂ on amorphous InGaZn₄O₇, by its depth at interface 2, amorphous InGaZn₄O₇ over amorphous HfO₂", "what_changes": "its depth, and with it the local bonds and strain, and the potential of any built-in field, which in a glass is an accident of this small cell", "about": "These values are gathered from the members' own records, and the series may have further members that aren't given here. A pair of members is compared in the methods that have both. The methods disagree on it if two put it in opposite orders, each by more than any stated margin, and it's otherwise too close to tell if one is within that margin. Signs are counted likewise. A percentage is null where the mean size is within the margin. Agreement between methods doesn't show that they're right.", "quantities": [{"quantity": "the formation energy of charge +2, in eV, with atoms exchanged with their elements and the Fermi level at the valence edge of amorphous InGaZn₄O₇", "methods_and_checks": ["Plane-wave PAW DFT, with waves that fade out about a cutoff of 510 eV and end at 561, the one k-point (¼, ¼, ¼) and 0.01 eV of Gaussian smearing. The meta-GGA r²SCAN and the screened hybrid HSE06 each relaxed all the atoms, at a fixed lattice. Each cell is a periodic stack of 200 to 350 atoms or so, and a charge's images are corrected for in a model of layered dielectrics. Each charge has the lowest form that a search found near that site with the charge kept at the defect. Where a level lies outside the stack's gap, one of its charges is only metastable, and may lie several eV over a form that gives its carrier to the bands. A layer's band edges are calculated apart, in the same functional on a k-mesh, and lined up by the potential at its inner atoms. They are the bulk material's, and lack a thin layer's confinement, though a monolayer's are those of the lone sheet. A crystal's have r²SCAN's shift from spin–orbit coupling, which nothing else has, and a glass's lie in the tails of its bands. Against 10 measured levels of dangling bonds at Si and SiC under SiO₂, HSE06 was 0.58 eV off on average (28% of the gap). That failed our check, as it did no better between like cases than predicting no change. On Si its +1/0 levels were on average 0.31 eV too low (28%), and its 0/−1 levels 0.13 eV too high (12%). On SiC those of a C adatom over a second-layer C, which may not be the measured centre, were 2.01 eV too high (62%). Against 46 measured levels of main-group defects in bulk crystals, placed in the middle of such stacks' channels, HSE06 gave a value for 43, and was 0.13 eV off on average (7% of the gap). That missed our marks, but beat predicting no change between like cases. Against 24 measured levels of transition metals placed likewise, HSE06 was 0.18 eV off on average (13% of the gap). That passed our check. Against 9 measured levels in insulators, which are less surely assigned, HSE06 gave a value for 7, and was 0.54 eV off on average (8% of the insulator's calculated gap), mostly too low. That missed our marks, but beat predicting no change between like cases. Against 36 measured valence offsets at insulators, HSE06 was 0.73 eV off on average (36% of their size), mostly too low. That missed our marks, but beat predicting no change between like cases. HSE06's isotropic hyperfine couplings were a median of 22% from 9 measured ones. That missed our marks, but beat predicting no change between like cases."], "members": [{"member": "4.3 Å into the amorphous HfO₂ from interface 1, amorphous InGaZn₄O₇ under amorphous HfO₂ (started beside O72)", "note": "Its own record counts from the other face of amorphous InGaZn₄O₇, whose edge differs by +0.03 eV in HSE06. In charge +2 the atoms ended in different forms in HSE06 and r²SCAN, so part of their difference is one of structure. In HSE06's charge +4 and +3 the stack has rebonded well beyond the defect, and an atom over 5 Å away has moved by over 1 Å. Its energy and levels include that rearrangement. In HSE06's charge +4, +3 and +2 the atoms that have moved or rebonded reach nearly or right across the cell, so that form may need its own periodic images. ", "HISS": -3.98}, {"member": "0.5 Å into the amorphous HfO₂ from interface 2, amorphous InGaZn₄O₇ over amorphous HfO₂ (started beside O108)", "note": "In charge +2 the atoms ended in different forms in HSE06 and r²SCAN, so part of their difference is one of structure. A cell of twice the area moves HSE06's energy of charge +3 by -0.20 eV, so the values aren't converged to better than that. In a cell of twice the area, charge +3 and +2 relaxed to other bonds, which is part of its change there. In HSE06's charge +4 the atoms that have moved or rebonded reach nearly or right across the cell, so that form may need its own periodic images. ", "HISS": -4.19, "r²SCAN": -1.24}, {"member": "0.4 Å into the amorphous HfO₂ from interface 2, amorphous InGaZn₄O₇ over amorphous HfO₂ (started beside O257)", "note": "In HSE06 these atoms have left their sites in the clean stack, by up to 2.4 Å: in charge +1, Zn45; in charge 0, Zn45 and O249. The energies and levels of such a charge include that rearrangement. In charge +2 the atoms ended in different forms in HSE06 and r²SCAN, so part of their difference is one of structure. In HSE06's charge 0 the stack has rebonded well beyond the defect, and an atom over 5 Å away has moved by over 1 Å. Its energy and levels include that rearrangement. In HSE06's charge +1 and 0 the added atom has pushed one of the stack's own over 2 Å away. The place given is the added atom's, and the trap may lie several Å from it. A cell of twice the area moves HSE06's energy of charge 0 by -0.18 eV, so the values aren't converged to better than that. In a cell of twice the area, charge +1 relaxed to other bonds, which is part of its change there. In HSE06's charge +4 the atoms that have moved or rebonded reach nearly or right across the cell, so that form may need its own periodic images. ", "HSE06": -3.1, "HISS": -4.09, "r²SCAN": -1.26}, {"member": "1.7 Å into the amorphous InGaZn₄O₇ from interface 2, amorphous InGaZn₄O₇ over amorphous HfO₂ (started beside O188)", "note": "A cell of twice the area moves HSE06's energy of charge +4 by +0.33 eV, so the values aren't converged to better than that.", "HSE06": -2.86, "HISS": -3.79, "r²SCAN": -1.06}, {"member": "4.5 Å into the amorphous InGaZn₄O₇ from interface 2, amorphous InGaZn₄O₇ over amorphous HfO₂ (started beside O193)", "note": "In HSE06 these atoms have left their sites in the clean stack, by up to 2.7 Å: in charge +3, O93. The energies and levels of such a charge include that rearrangement. In charge +4 the atoms ended in different forms in HSE06 and r²SCAN, so part of their difference is one of structure. In HSE06's charge +3 the added atom has pushed one of the stack's own over 2 Å away. The place given is the added atom's, and the trap may lie several Å from it. A cell of twice the area moves HSE06's energy of charge +4 by +0.31 eV, so the values aren't converged to better than that. In HSE06's charge +3 the atoms that have moved or rebonded reach nearly or right across the cell, so that form may need its own periodic images. ", "HSE06": -3.5, "HISS": -4.6, "r²SCAN": -1.53}]}, {"quantity": "the level +3/+2, in eV over the valence edge of amorphous InGaZn₄O₇", "methods_and_checks": ["Plane-wave PAW DFT, with waves that fade out about a cutoff of 510 eV and end at 561, the one k-point (¼, ¼, ¼) and 0.01 eV of Gaussian smearing. The meta-GGA r²SCAN and the screened hybrid HSE06 each relaxed all the atoms, at a fixed lattice. Each cell is a periodic stack of 200 to 350 atoms or so, and a charge's images are corrected for in a model of layered dielectrics. Each charge has the lowest form that a search found near that site with the charge kept at the defect. Where a level lies outside the stack's gap, one of its charges is only metastable, and may lie several eV over a form that gives its carrier to the bands. A layer's band edges are calculated apart, in the same functional on a k-mesh, and lined up by the potential at its inner atoms. They are the bulk material's, and lack a thin layer's confinement, though a monolayer's are those of the lone sheet. A crystal's have r²SCAN's shift from spin–orbit coupling, which nothing else has, and a glass's lie in the tails of its bands. Against 10 measured levels of dangling bonds at Si and SiC under SiO₂, HSE06 was 0.58 eV off on average (28% of the gap). That failed our check, as it did no better between like cases than predicting no change. On Si its +1/0 levels were on average 0.31 eV too low (28%), and its 0/−1 levels 0.13 eV too high (12%). On SiC those of a C adatom over a second-layer C, which may not be the measured centre, were 2.01 eV too high (62%). Against 46 measured levels of main-group defects in bulk crystals, placed in the middle of such stacks' channels, HSE06 gave a value for 43, and was 0.13 eV off on average (7% of the gap). That missed our marks, but beat predicting no change between like cases. Against 24 measured levels of transition metals placed likewise, HSE06 was 0.18 eV off on average (13% of the gap). That passed our check. Against 9 measured levels in insulators, which are less surely assigned, HSE06 gave a value for 7, and was 0.54 eV off on average (8% of the insulator's calculated gap), mostly too low. That missed our marks, but beat predicting no change between like cases. Against 36 measured valence offsets at insulators, HSE06 was 0.73 eV off on average (36% of their size), mostly too low. That missed our marks, but beat predicting no change between like cases. HSE06's isotropic hyperfine couplings were a median of 22% from 9 measured ones. That missed our marks, but beat predicting no change between like cases."], "members": [{"member": "in charge +3, 4.8 Å into the amorphous HfO₂ from interface 1, amorphous InGaZn₄O₇ under amorphous HfO₂; in charge +2, 4.3 Å into the amorphous HfO₂ from interface 1, amorphous InGaZn₄O₇ under amorphous HfO₂ (started beside O72)", "note": "In HSE06 these two charges are never the lowest together. Its own record counts from the other face of amorphous InGaZn₄O₇, whose edge differs by +0.03 eV in HSE06. In charge +2 the atoms ended in different forms in HSE06 and r²SCAN, so part of their difference is one of structure. In HSE06's charge +4 and +3 the stack has rebonded well beyond the defect, and an atom over 5 Å away has moved by over 1 Å. Its energy and levels include that rearrangement. In HSE06's charge +4, +3 and +2 the atoms that have moved or rebonded reach nearly or right across the cell, so that form may need its own periodic images. ", "HSE06": 2.42, "HISS": 2.88, "TASK": 1.51, "r²SCAN": 1.44}, {"member": "in charge +3, 0.8 Å into the amorphous HfO₂ from interface 2, amorphous InGaZn₄O₇ over amorphous HfO₂; in charge +2, 0.5 Å into the amorphous HfO₂ from interface 2, amorphous InGaZn₄O₇ over amorphous HfO₂ (started beside O108)", "note": "In HSE06 these two charges are never the lowest together. In charge +2 the atoms ended in different forms in HSE06 and r²SCAN, so part of their difference is one of structure. A cell of twice the area moves HSE06's energy of charge +3 by -0.20 eV, so the values aren't converged to better than that. In a cell of twice the area, charge +3 and +2 relaxed to other bonds, which is part of its change there. In HSE06's charge +4 the atoms that have moved or rebonded reach nearly or right across the cell, so that form may need its own periodic images. ", "HSE06": 1.97, "HISS": 2.45, "TASK": 1.02, "r²SCAN": 1.13}, {"member": "in charge +3, 0.8 Å into the amorphous HfO₂ from interface 2, amorphous InGaZn₄O₇ over amorphous HfO₂; in charge +2, 0.4 Å into the amorphous HfO₂ from interface 2, amorphous InGaZn₄O₇ over amorphous HfO₂ (started beside O257)", "note": "In HSE06 these two charges are never the lowest together. In HSE06 these atoms have left their sites in the clean stack, by up to 2.4 Å: in charge +1, Zn45; in charge 0, Zn45 and O249. The energies and levels of such a charge include that rearrangement. In charge +2 the atoms ended in different forms in HSE06 and r²SCAN, so part of their difference is one of structure. In HSE06's charge 0 the stack has rebonded well beyond the defect, and an atom over 5 Å away has moved by over 1 Å. Its energy and levels include that rearrangement. In HSE06's charge +1 and 0 the added atom has pushed one of the stack's own over 2 Å away. The place given is the added atom's, and the trap may lie several Å from it. A cell of twice the area moves HSE06's energy of charge 0 by -0.18 eV, so the values aren't converged to better than that. In a cell of twice the area, charge +1 relaxed to other bonds, which is part of its change there. In HSE06's charge +4 the atoms that have moved or rebonded reach nearly or right across the cell, so that form may need its own periodic images. ", "HSE06": 2.04, "HISS": 2.6, "TASK": 1.0, "r²SCAN": 1.12}, {"member": "in charge +3, 4.3 Å into the amorphous InGaZn₄O₇ from interface 2, amorphous InGaZn₄O₇ over amorphous HfO₂; in charge +2, 4.5 Å into the amorphous InGaZn₄O₇ from interface 2, amorphous InGaZn₄O₇ over amorphous HfO₂ (started beside O193)", "note": "In HSE06 these two charges are never the lowest together. In HSE06 these atoms have left their sites in the clean stack, by up to 2.7 Å: in charge +3, O93. The energies and levels of such a charge include that rearrangement. In charge +4 the atoms ended in different forms in HSE06 and r²SCAN, so part of their difference is one of structure. In HSE06's charge +3 the added atom has pushed one of the stack's own over 2 Å away. The place given is the added atom's, and the trap may lie several Å from it. A cell of twice the area moves HSE06's energy of charge +4 by +0.31 eV, so the values aren't converged to better than that. In HSE06's charge +3 the atoms that have moved or rebonded reach nearly or right across the cell, so that form may need its own periodic images. ", "HSE06": 1.66, "HISS": 2.13, "TASK": 0.44, "r²SCAN": 0.57}], "agreement": {"margin": 0.05, "HISS against HSE06": {"on_each_member's_sign": {"agree": 4, "disagree": 0}, "on_each_pair's_order": {"agree": 6, "disagree": 0}, "mean_difference": 0.493, "mean_absolute_difference_as_percent_of_the_mean_size": 24.4, "mean_absolute_difference_in_changes_between_members_as_percent_of_their_mean_size": 13.2}, "TASK against HSE06": {"on_each_member's_sign": {"agree": 4, "disagree": 0}, "on_each_pair's_order": {"agree": 5, "disagree": 0, "too_close_to_tell": 1}, "mean_difference": -1.03, "mean_absolute_difference_as_percent_of_the_mean_size": 50.9, "mean_absolute_difference_in_changes_between_members_as_percent_of_their_mean_size": 43.4}, "r²SCAN against HSE06": {"on_each_member's_sign": {"agree": 4, "disagree": 0}, "on_each_pair's_order": {"agree": 5, "disagree": 0, "too_close_to_tell": 1}, "mean_difference": -0.958, "mean_absolute_difference_as_percent_of_the_mean_size": 47.3, "mean_absolute_difference_in_changes_between_members_as_percent_of_their_mean_size": 34.5}}}, {"quantity": "the level +4/+2, in eV over the valence edge of amorphous InGaZn₄O₇", "methods_and_checks": ["Plane-wave PAW DFT, with waves that fade out about a cutoff of 510 eV and end at 561, the one k-point (¼, ¼, ¼) and 0.01 eV of Gaussian smearing. The meta-GGA r²SCAN and the screened hybrid HSE06 each relaxed all the atoms, at a fixed lattice. Each cell is a periodic stack of 200 to 350 atoms or so, and a charge's images are corrected for in a model of layered dielectrics. Each charge has the lowest form that a search found near that site with the charge kept at the defect. Where a level lies outside the stack's gap, one of its charges is only metastable, and may lie several eV over a form that gives its carrier to the bands. A layer's band edges are calculated apart, in the same functional on a k-mesh, and lined up by the potential at its inner atoms. They are the bulk material's, and lack a thin layer's confinement, though a monolayer's are those of the lone sheet. A crystal's have r²SCAN's shift from spin–orbit coupling, which nothing else has, and a glass's lie in the tails of its bands. Against 10 measured levels of dangling bonds at Si and SiC under SiO₂, HSE06 was 0.58 eV off on average (28% of the gap). That failed our check, as it did no better between like cases than predicting no change. On Si its +1/0 levels were on average 0.31 eV too low (28%), and its 0/−1 levels 0.13 eV too high (12%). On SiC those of a C adatom over a second-layer C, which may not be the measured centre, were 2.01 eV too high (62%). Against 46 measured levels of main-group defects in bulk crystals, placed in the middle of such stacks' channels, HSE06 gave a value for 43, and was 0.13 eV off on average (7% of the gap). That missed our marks, but beat predicting no change between like cases. Against 24 measured levels of transition metals placed likewise, HSE06 was 0.18 eV off on average (13% of the gap). That passed our check. Against 9 measured levels in insulators, which are less surely assigned, HSE06 gave a value for 7, and was 0.54 eV off on average (8% of the insulator's calculated gap), mostly too low. That missed our marks, but beat predicting no change between like cases. Against 36 measured valence offsets at insulators, HSE06 was 0.73 eV off on average (36% of their size), mostly too low. That missed our marks, but beat predicting no change between like cases. HSE06's isotropic hyperfine couplings were a median of 22% from 9 measured ones. That missed our marks, but beat predicting no change between like cases."], "members": [{"member": "in charge +4, 4.9 Å into the amorphous HfO₂ from interface 1, amorphous InGaZn₄O₇ under amorphous HfO₂; in charge +2, 4.3 Å into the amorphous HfO₂ from interface 1, amorphous InGaZn₄O₇ under amorphous HfO₂ (started beside O72)", "note": "Its own record counts from the other face of amorphous InGaZn₄O₇, whose edge differs by +0.03 eV in HSE06. In charge +2 the atoms ended in different forms in HSE06 and r²SCAN, so part of their difference is one of structure. In HSE06's charge +4 and +3 the stack has rebonded well beyond the defect, and an atom over 5 Å away has moved by over 1 Å. Its energy and levels include that rearrangement. In HSE06's charge +4, +3 and +2 the atoms that have moved or rebonded reach nearly or right across the cell, so that form may need its own periodic images. ", "HSE06": 3.29, "HISS": 3.77, "TASK": 2.58, "r²SCAN": 2.3}, {"member": "in charge +4, 1.8 Å into the amorphous HfO₂ from interface 2, amorphous InGaZn₄O₇ over amorphous HfO₂; in charge +2, 0.5 Å into the amorphous HfO₂ from interface 2, amorphous InGaZn₄O₇ over amorphous HfO₂ (started beside O108)", "note": "In charge +2 the atoms ended in different forms in HSE06 and r²SCAN, so part of their difference is one of structure. A cell of twice the area moves HSE06's energy of charge +3 by -0.20 eV, so the values aren't converged to better than that. In a cell of twice the area, charge +3 and +2 relaxed to other bonds, which is part of its change there. In HSE06's charge +4 the atoms that have moved or rebonded reach nearly or right across the cell, so that form may need its own periodic images. ", "HSE06": 2.92, "HISS": 3.4, "TASK": 2.16, "r²SCAN": 1.94}, {"member": "in charge +4, 1.1 Å into the amorphous HfO₂ from interface 2, amorphous InGaZn₄O₇ over amorphous HfO₂; in charge +2, 0.4 Å into the amorphous HfO₂ from interface 2, amorphous InGaZn₄O₇ over amorphous HfO₂ (started beside O257)", "note": "In HSE06 these atoms have left their sites in the clean stack, by up to 2.4 Å: in charge +1, Zn45; in charge 0, Zn45 and O249. The energies and levels of such a charge include that rearrangement. In charge +2 the atoms ended in different forms in HSE06 and r²SCAN, so part of their difference is one of structure. In HSE06's charge 0 the stack has rebonded well beyond the defect, and an atom over 5 Å away has moved by over 1 Å. Its energy and levels include that rearrangement. In HSE06's charge +1 and 0 the added atom has pushed one of the stack's own over 2 Å away. The place given is the added atom's, and the trap may lie several Å from it. A cell of twice the area moves HSE06's energy of charge 0 by -0.18 eV, so the values aren't converged to better than that. In a cell of twice the area, charge +1 relaxed to other bonds, which is part of its change there. In HSE06's charge +4 the atoms that have moved or rebonded reach nearly or right across the cell, so that form may need its own periodic images. ", "HSE06": 2.89, "HISS": 3.42, "TASK": 2.02, "r²SCAN": 1.94}, {"member": "in charge +4, 1.1 Å into the amorphous InGaZn₄O₇ from interface 2, amorphous InGaZn₄O₇ over amorphous HfO₂; in charge +2, 1.7 Å into the amorphous InGaZn₄O₇ from interface 2, amorphous InGaZn₄O₇ over amorphous HfO₂ (started beside O188)", "note": "A cell of twice the area moves HSE06's energy of charge +4 by +0.33 eV, so the values aren't converged to better than that.", "HSE06": 3.51, "HISS": 4.07, "TASK": 2.64, "r²SCAN": 2.49}, {"member": "in charge +4, 4.2 Å into the amorphous InGaZn₄O₇ from interface 2, amorphous InGaZn₄O₇ over amorphous HfO₂; in charge +2, 4.5 Å into the amorphous InGaZn₄O₇ from interface 2, amorphous InGaZn₄O₇ over amorphous HfO₂ (started beside O193)", "note": "In HSE06 these atoms have left their sites in the clean stack, by up to 2.7 Å: in charge +3, O93. The energies and levels of such a charge include that rearrangement. In charge +4 the atoms ended in different forms in HSE06 and r²SCAN, so part of their difference is one of structure. In HSE06's charge +3 the added atom has pushed one of the stack's own over 2 Å away. The place given is the added atom's, and the trap may lie several Å from it. A cell of twice the area moves HSE06's energy of charge +4 by +0.31 eV, so the values aren't converged to better than that. In HSE06's charge +3 the atoms that have moved or rebonded reach nearly or right across the cell, so that form may need its own periodic images. "}]}, {"quantity": "the formation energy of charge +3, in eV, with atoms exchanged with their elements and the Fermi level at the valence edge of amorphous InGaZn₄O₇", "methods_and_checks": ["Plane-wave PAW DFT, with waves that fade out about a cutoff of 510 eV and end at 561, the one k-point (¼, ¼, ¼) and 0.01 eV of Gaussian smearing. The meta-GGA r²SCAN and the screened hybrid HSE06 each relaxed all the atoms, at a fixed lattice. Each cell is a periodic stack of 200 to 350 atoms or so, and a charge's images are corrected for in a model of layered dielectrics. Each charge has the lowest form that a search found near that site with the charge kept at the defect. Where a level lies outside the stack's gap, one of its charges is only metastable, and may lie several eV over a form that gives its carrier to the bands. A layer's band edges are calculated apart, in the same functional on a k-mesh, and lined up by the potential at its inner atoms. They are the bulk material's, and lack a thin layer's confinement, though a monolayer's are those of the lone sheet. A crystal's have r²SCAN's shift from spin–orbit coupling, which nothing else has, and a glass's lie in the tails of its bands. Against 10 measured levels of dangling bonds at Si and SiC under SiO₂, HSE06 was 0.58 eV off on average (28% of the gap). That failed our check, as it did no better between like cases than predicting no change. On Si its +1/0 levels were on average 0.31 eV too low (28%), and its 0/−1 levels 0.13 eV too high (12%). On SiC those of a C adatom over a second-layer C, which may not be the measured centre, were 2.01 eV too high (62%). Against 46 measured levels of main-group defects in bulk crystals, placed in the middle of such stacks' channels, HSE06 gave a value for 43, and was 0.13 eV off on average (7% of the gap). That missed our marks, but beat predicting no change between like cases. Against 24 measured levels of transition metals placed likewise, HSE06 was 0.18 eV off on average (13% of the gap). That passed our check. Against 9 measured levels in insulators, which are less surely assigned, HSE06 gave a value for 7, and was 0.54 eV off on average (8% of the insulator's calculated gap), mostly too low. That missed our marks, but beat predicting no change between like cases. Against 36 measured valence offsets at insulators, HSE06 was 0.73 eV off on average (36% of their size), mostly too low. That missed our marks, but beat predicting no change between like cases. HSE06's isotropic hyperfine couplings were a median of 22% from 9 measured ones. That missed our marks, but beat predicting no change between like cases."], "members": [{"member": "4.8 Å into the amorphous HfO₂ from interface 1, amorphous InGaZn₄O₇ under amorphous HfO₂ (started beside O72)", "note": "Its own record counts from the other face of amorphous InGaZn₄O₇, whose edge differs by +0.03 eV in HSE06. In charge +2 the atoms ended in different forms in HSE06 and r²SCAN, so part of their difference is one of structure. In HSE06's charge +4 and +3 the stack has rebonded well beyond the defect, and an atom over 5 Å away has moved by over 1 Å. Its energy and levels include that rearrangement. In HSE06's charge +4, +3 and +2 the atoms that have moved or rebonded reach nearly or right across the cell, so that form may need its own periodic images. ", "HSE06": -5.34, "HISS": -6.87}, {"member": "0.8 Å into the amorphous HfO₂ from interface 2, amorphous InGaZn₄O₇ over amorphous HfO₂ (started beside O108)", "note": "In charge +2 the atoms ended in different forms in HSE06 and r²SCAN, so part of their difference is one of structure. A cell of twice the area moves HSE06's energy of charge +3 by -0.20 eV, so the values aren't converged to better than that. In a cell of twice the area, charge +3 and +2 relaxed to other bonds, which is part of its change there. In HSE06's charge +4 the atoms that have moved or rebonded reach nearly or right across the cell, so that form may need its own periodic images. ", "HSE06": -5.09, "HISS": -6.64, "r²SCAN": -2.38}, {"member": "0.8 Å into the amorphous HfO₂ from interface 2, amorphous InGaZn₄O₇ over amorphous HfO₂ (started beside O257)", "note": "In HSE06 these atoms have left their sites in the clean stack, by up to 2.4 Å: in charge +1, Zn45; in charge 0, Zn45 and O249. The energies and levels of such a charge include that rearrangement. In charge +2 the atoms ended in different forms in HSE06 and r²SCAN, so part of their difference is one of structure. In HSE06's charge 0 the stack has rebonded well beyond the defect, and an atom over 5 Å away has moved by over 1 Å. Its energy and levels include that rearrangement. In HSE06's charge +1 and 0 the added atom has pushed one of the stack's own over 2 Å away. The place given is the added atom's, and the trap may lie several Å from it. A cell of twice the area moves HSE06's energy of charge 0 by -0.18 eV, so the values aren't converged to better than that. In a cell of twice the area, charge +1 relaxed to other bonds, which is part of its change there. In HSE06's charge +4 the atoms that have moved or rebonded reach nearly or right across the cell, so that form may need its own periodic images. ", "HSE06": -5.14, "HISS": -6.69, "r²SCAN": -2.38}, {"member": "4.3 Å into the amorphous InGaZn₄O₇ from interface 2, amorphous InGaZn₄O₇ over amorphous HfO₂ (started beside O193)", "note": "In HSE06 these atoms have left their sites in the clean stack, by up to 2.7 Å: in charge +3, O93. The energies and levels of such a charge include that rearrangement. In charge +4 the atoms ended in different forms in HSE06 and r²SCAN, so part of their difference is one of structure. In HSE06's charge +3 the added atom has pushed one of the stack's own over 2 Å away. The place given is the added atom's, and the trap may lie several Å from it. A cell of twice the area moves HSE06's energy of charge +4 by +0.31 eV, so the values aren't converged to better than that. In HSE06's charge +3 the atoms that have moved or rebonded reach nearly or right across the cell, so that form may need its own periodic images. ", "HSE06": -5.16, "HISS": -6.73}]}, {"quantity": "the level +4/+3, in eV over the valence edge of amorphous InGaZn₄O₇", "methods_and_checks": ["Plane-wave PAW DFT, with waves that fade out about a cutoff of 510 eV and end at 561, the one k-point (¼, ¼, ¼) and 0.01 eV of Gaussian smearing. The meta-GGA r²SCAN and the screened hybrid HSE06 each relaxed all the atoms, at a fixed lattice. Each cell is a periodic stack of 200 to 350 atoms or so, and a charge's images are corrected for in a model of layered dielectrics. Each charge has the lowest form that a search found near that site with the charge kept at the defect. Where a level lies outside the stack's gap, one of its charges is only metastable, and may lie several eV over a form that gives its carrier to the bands. A layer's band edges are calculated apart, in the same functional on a k-mesh, and lined up by the potential at its inner atoms. They are the bulk material's, and lack a thin layer's confinement, though a monolayer's are those of the lone sheet. A crystal's have r²SCAN's shift from spin–orbit coupling, which nothing else has, and a glass's lie in the tails of its bands. Against 10 measured levels of dangling bonds at Si and SiC under SiO₂, HSE06 was 0.58 eV off on average (28% of the gap). That failed our check, as it did no better between like cases than predicting no change. On Si its +1/0 levels were on average 0.31 eV too low (28%), and its 0/−1 levels 0.13 eV too high (12%). On SiC those of a C adatom over a second-layer C, which may not be the measured centre, were 2.01 eV too high (62%). Against 46 measured levels of main-group defects in bulk crystals, placed in the middle of such stacks' channels, HSE06 gave a value for 43, and was 0.13 eV off on average (7% of the gap). That missed our marks, but beat predicting no change between like cases. Against 24 measured levels of transition metals placed likewise, HSE06 was 0.18 eV off on average (13% of the gap). That passed our check. Against 9 measured levels in insulators, which are less surely assigned, HSE06 gave a value for 7, and was 0.54 eV off on average (8% of the insulator's calculated gap), mostly too low. That missed our marks, but beat predicting no change between like cases. Against 36 measured valence offsets at insulators, HSE06 was 0.73 eV off on average (36% of their size), mostly too low. That missed our marks, but beat predicting no change between like cases. HSE06's isotropic hyperfine couplings were a median of 22% from 9 measured ones. That missed our marks, but beat predicting no change between like cases."], "members": [{"member": "in charge +4, 4.9 Å into the amorphous HfO₂ from interface 1, amorphous InGaZn₄O₇ under amorphous HfO₂; in charge +3, 4.8 Å into the amorphous HfO₂ from interface 1, amorphous InGaZn₄O₇ under amorphous HfO₂ (started beside O72)", "note": "In HSE06 these two charges are never the lowest together. Its own record counts from the other face of amorphous InGaZn₄O₇, whose edge differs by +0.03 eV in HSE06. In charge +2 the atoms ended in different forms in HSE06 and r²SCAN, so part of their difference is one of structure. In HSE06's charge +4 and +3 the stack has rebonded well beyond the defect, and an atom over 5 Å away has moved by over 1 Å. Its energy and levels include that rearrangement. In HSE06's charge +4, +3 and +2 the atoms that have moved or rebonded reach nearly or right across the cell, so that form may need its own periodic images. ", "HSE06": 4.15, "HISS": 4.66, "TASK": 3.66, "r²SCAN": 3.17}, {"member": "in charge +4, 1.8 Å into the amorphous HfO₂ from interface 2, amorphous InGaZn₄O₇ over amorphous HfO₂; in charge +3, 0.8 Å into the amorphous HfO₂ from interface 2, amorphous InGaZn₄O₇ over amorphous HfO₂ (started beside O108)", "note": "In HSE06 these two charges are never the lowest together. In charge +2 the atoms ended in different forms in HSE06 and r²SCAN, so part of their difference is one of structure. A cell of twice the area moves HSE06's energy of charge +3 by -0.20 eV, so the values aren't converged to better than that. In a cell of twice the area, charge +3 and +2 relaxed to other bonds, which is part of its change there. In HSE06's charge +4 the atoms that have moved or rebonded reach nearly or right across the cell, so that form may need its own periodic images. ", "HSE06": 3.87, "HISS": 4.35, "TASK": 3.3, "r²SCAN": 2.74}, {"member": "in charge +4, 1.1 Å into the amorphous HfO₂ from interface 2, amorphous InGaZn₄O₇ over amorphous HfO₂; in charge +3, 0.8 Å into the amorphous HfO₂ from interface 2, amorphous InGaZn₄O₇ over amorphous HfO₂ (started beside O257)", "note": "In HSE06 these two charges are never the lowest together. In HSE06 these atoms have left their sites in the clean stack, by up to 2.4 Å: in charge +1, Zn45; in charge 0, Zn45 and O249. The energies and levels of such a charge include that rearrangement. In charge +2 the atoms ended in different forms in HSE06 and r²SCAN, so part of their difference is one of structure. In HSE06's charge 0 the stack has rebonded well beyond the defect, and an atom over 5 Å away has moved by over 1 Å. Its energy and levels include that rearrangement. In HSE06's charge +1 and 0 the added atom has pushed one of the stack's own over 2 Å away. The place given is the added atom's, and the trap may lie several Å from it. A cell of twice the area moves HSE06's energy of charge 0 by -0.18 eV, so the values aren't converged to better than that. In a cell of twice the area, charge +1 relaxed to other bonds, which is part of its change there. In HSE06's charge +4 the atoms that have moved or rebonded reach nearly or right across the cell, so that form may need its own periodic images. ", "HSE06": 3.74, "HISS": 4.23, "TASK": 3.04, "r²SCAN": 2.75}, {"member": "in charge +4, 4.2 Å into the amorphous InGaZn₄O₇ from interface 2, amorphous InGaZn₄O₇ over amorphous HfO₂; in charge +3, 4.3 Å into the amorphous InGaZn₄O₇ from interface 2, amorphous InGaZn₄O₇ over amorphous HfO₂ (started beside O193)", "note": "In HSE06 these two charges are never the lowest together. In HSE06 these atoms have left their sites in the clean stack, by up to 2.7 Å: in charge +3, O93. The energies and levels of such a charge include that rearrangement. In charge +4 the atoms ended in different forms in HSE06 and r²SCAN, so part of their difference is one of structure. In HSE06's charge +3 the added atom has pushed one of the stack's own over 2 Å away. The place given is the added atom's, and the trap may lie several Å from it. A cell of twice the area moves HSE06's energy of charge +4 by +0.31 eV, so the values aren't converged to better than that. In HSE06's charge +3 the atoms that have moved or rebonded reach nearly or right across the cell, so that form may need its own periodic images. "}]}, {"quantity": "the formation energy of charge +4, in eV, with atoms exchanged with their elements and the Fermi level at the valence edge of amorphous InGaZn₄O₇", "methods_and_checks": ["Plane-wave PAW DFT, with waves that fade out about a cutoff of 510 eV and end at 561, the one k-point (¼, ¼, ¼) and 0.01 eV of Gaussian smearing. The meta-GGA r²SCAN and the screened hybrid HSE06 each relaxed all the atoms, at a fixed lattice. Each cell is a periodic stack of 200 to 350 atoms or so, and a charge's images are corrected for in a model of layered dielectrics. Each charge has the lowest form that a search found near that site with the charge kept at the defect. Where a level lies outside the stack's gap, one of its charges is only metastable, and may lie several eV over a form that gives its carrier to the bands. A layer's band edges are calculated apart, in the same functional on a k-mesh, and lined up by the potential at its inner atoms. They are the bulk material's, and lack a thin layer's confinement, though a monolayer's are those of the lone sheet. A crystal's have r²SCAN's shift from spin–orbit coupling, which nothing else has, and a glass's lie in the tails of its bands. Against 10 measured levels of dangling bonds at Si and SiC under SiO₂, HSE06 was 0.58 eV off on average (28% of the gap). That failed our check, as it did no better between like cases than predicting no change. On Si its +1/0 levels were on average 0.31 eV too low (28%), and its 0/−1 levels 0.13 eV too high (12%). On SiC those of a C adatom over a second-layer C, which may not be the measured centre, were 2.01 eV too high (62%). Against 46 measured levels of main-group defects in bulk crystals, placed in the middle of such stacks' channels, HSE06 gave a value for 43, and was 0.13 eV off on average (7% of the gap). That missed our marks, but beat predicting no change between like cases. Against 24 measured levels of transition metals placed likewise, HSE06 was 0.18 eV off on average (13% of the gap). That passed our check. Against 9 measured levels in insulators, which are less surely assigned, HSE06 gave a value for 7, and was 0.54 eV off on average (8% of the insulator's calculated gap), mostly too low. That missed our marks, but beat predicting no change between like cases. Against 36 measured valence offsets at insulators, HSE06 was 0.73 eV off on average (36% of their size), mostly too low. That missed our marks, but beat predicting no change between like cases. HSE06's isotropic hyperfine couplings were a median of 22% from 9 measured ones. That missed our marks, but beat predicting no change between like cases."], "members": [{"member": "4.9 Å into the amorphous HfO₂ from interface 1, amorphous InGaZn₄O₇ under amorphous HfO₂ (started beside O72)", "note": "Its own record counts from the other face of amorphous InGaZn₄O₇, whose edge differs by +0.03 eV in HSE06. In charge +2 the atoms ended in different forms in HSE06 and r²SCAN, so part of their difference is one of structure. In HSE06's charge +4 and +3 the stack has rebonded well beyond the defect, and an atom over 5 Å away has moved by over 1 Å. Its energy and levels include that rearrangement. In HSE06's charge +4, +3 and +2 the atoms that have moved or rebonded reach nearly or right across the cell, so that form may need its own periodic images. ", "HSE06": -9.5, "HISS": -11.51, "r²SCAN": -5.56}, {"member": "1.8 Å into the amorphous HfO₂ from interface 2, amorphous InGaZn₄O₇ over amorphous HfO₂ (started beside O108)", "note": "In charge +2 the atoms ended in different forms in HSE06 and r²SCAN, so part of their difference is one of structure. A cell of twice the area moves HSE06's energy of charge +3 by -0.20 eV, so the values aren't converged to better than that. In a cell of twice the area, charge +3 and +2 relaxed to other bonds, which is part of its change there. In HSE06's charge +4 the atoms that have moved or rebonded reach nearly or right across the cell, so that form may need its own periodic images. ", "HSE06": -8.97, "HISS": -10.98, "r²SCAN": -5.12}, {"member": "1.1 Å into the amorphous HfO₂ from interface 2, amorphous InGaZn₄O₇ over amorphous HfO₂ (started beside O257)", "note": "In HSE06 these atoms have left their sites in the clean stack, by up to 2.4 Å: in charge +1, Zn45; in charge 0, Zn45 and O249. The energies and levels of such a charge include that rearrangement. In charge +2 the atoms ended in different forms in HSE06 and r²SCAN, so part of their difference is one of structure. In HSE06's charge 0 the stack has rebonded well beyond the defect, and an atom over 5 Å away has moved by over 1 Å. Its energy and levels include that rearrangement. In HSE06's charge +1 and 0 the added atom has pushed one of the stack's own over 2 Å away. The place given is the added atom's, and the trap may lie several Å from it. A cell of twice the area moves HSE06's energy of charge 0 by -0.18 eV, so the values aren't converged to better than that. In a cell of twice the area, charge +1 relaxed to other bonds, which is part of its change there. In HSE06's charge +4 the atoms that have moved or rebonded reach nearly or right across the cell, so that form may need its own periodic images. ", "HSE06": -8.88, "HISS": -10.92, "r²SCAN": -5.13}, {"member": "1.1 Å into the amorphous InGaZn₄O₇ from interface 2, amorphous InGaZn₄O₇ over amorphous HfO₂ (started beside O188)", "note": "A cell of twice the area moves HSE06's energy of charge +4 by +0.33 eV, so the values aren't converged to better than that.", "HSE06": -9.89, "HISS": -11.93, "r²SCAN": -6.03}, {"member": "4.2 Å into the amorphous InGaZn₄O₇ from interface 2, amorphous InGaZn₄O₇ over amorphous HfO₂ (started beside O193)", "note": "In HSE06 these atoms have left their sites in the clean stack, by up to 2.7 Å: in charge +3, O93. The energies and levels of such a charge include that rearrangement. In charge +4 the atoms ended in different forms in HSE06 and r²SCAN, so part of their difference is one of structure. In HSE06's charge +3 the added atom has pushed one of the stack's own over 2 Å away. The place given is the added atom's, and the trap may lie several Å from it. A cell of twice the area moves HSE06's energy of charge +4 by +0.31 eV, so the values aren't converged to better than that. In HSE06's charge +3 the atoms that have moved or rebonded reach nearly or right across the cell, so that form may need its own periodic images. ", "HSE06": -7.69, "HISS": -9.85}, {"member": "6.0 Å into the amorphous InGaZn₄O₇ from interface 2, amorphous InGaZn₄O₇ over amorphous HfO₂ (started beside O102)", "note": "In HSE06 these atoms have left their sites in the clean stack, by up to 1.9 Å: in charge +4, Zn43 and Zn45. The energies and levels of such a charge include that rearrangement. In HSE06's charge +4 the stack has rebonded well beyond the defect, and an atom over 5 Å away has moved by over 1 Å. Its energy and levels include that rearrangement. A cell of twice the area moves HSE06's energy of charge +4 by +0.24 eV, so the values aren't converged to better than that.", "HSE06": -8.72, "HISS": -10.77, "r²SCAN": -4.82}]}]}